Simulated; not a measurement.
{"formula": "FeRh4ZnGa2", "space_group": "P4/mmm", "property": "magnetocrystalline anisotropy and orbital moments", "method": {"name": "r²SCAN with spin–orbit coupling, in the projected form, by second variation, summed by tetrahedra", "program": "dft", "known_error": "On 20 ferromagnetic metals in our tests, given their measured structures and orders, it had the measured easy direction for 16 and the anisotropy constant within a factor of two for 10, but another order can reverse its sign. r²SCAN has no unique form for spins that can tilt. On 60 random magnets with small cells, in the DFT code but with smearing, older PAW data and coarser k-meshes, the spin–orbit part in its multicollinear form, which we trust less, differed from the projected form's by a median of 21%, and had the other sign for 6. In the projected form, second variation came within 10% of self-consistent runs for 56 of the 58 of those that had both."}, "notes": ["The anisotropy field is 2K/M, the magnetic hardness is √(K/μ₀M²), and the bound on the energy product is for a coercivity as large as that field.", "The anisotropy is for 0 K, and includes the dipolar energy. We haven't tested the orbital moments against measurements.", "The remaining notes are on the crystal's structure and ground state.", "r²SCAN can give a metal moments that are too large, or that the real one lacks, and can choose the wrong order."], "structure": {"cell": {"a": 4.227, "c": 5.98}, "sites": [["Fe", "1a", 0, 0, 0], ["Rh", "4i", 0, 0.5, 0.2484], ["Zn", "1d", 0.5, 0.5, 0.5], ["Ga", "1b", 0, 0, 0.5], ["Ga", "1c", 0.5, 0.5, 0]], "relaxed_in": "r²SCAN", "starting_structure": "a calculated one from the Open Quantum Materials Database"}, "values": {"anisotropy_constant_MJ_per_m3": 0.14, "anisotropy_energy_meV_per_magnetic_atom": 0.092, "easy_axis": "c", "direction_is_clear_of_the_k_point_error": true, "anisotropy_field_T": 0.71, "magnetic_hardness_parameter": 0.85, "bound_on_the_energy_product_kJ_per_m3": 48, "spin_magnetisation_T": 0.49, "orbital_moments_μB": {"spins along c": {"Fe": 0.057, "Rh": 0.014}, "spins along a": {"Fe": 0.054, "Rh": 0.014}}}, "ground_state": {"method": "r²SCAN", "program": "dft", "energy_above_hull_meV_per_atom": 0, "magnetic_order": "ferromagnetic"}, "notes_on_the_results": {"notes": ["Spin–orbit coupling is added to the collinear state by second variation. In r²SCAN the spin moments within atomic spheres are Fe 3.41, Rh 0.33 μB. The magnetic atoms are taken to be those of Fe.", "The easy axis is c. Spins at right angles to it, along a, cost 0.092 meV per magnetic atom more, so K = 0.138 MJ/m³, to within about 0.032 from the k-points and how they are summed.", "In meV per magnetic atom, the energy along a less that along c is made of +0.113 from spin–orbit coupling in second variation with smearing, −0.005 from removing the smearing and −0.016 from the dipolar fields between the atoms (without a sample's shape). Half the change in each element's spin–orbit energy is Fe +0.100, Rh +0.025, Zn −0.006, Ga +0.001. That splits what two elements cause together equally between them, and would add up to the first part if second order were exact.", "Orbital moments are means over a site's atoms, projected on orthogonalised (Löwdin) atomic orbitals, in second variation, and positive where parallel to the atom's spin.", "The dipolar part is summed over the spin density of the run without spin–orbit coupling. It leaves out each atom's field on itself, taking an atom to be all the points that lie nearest to it.", "In its projected form, r²SCAN sees the spin density only along the direction that is being tested, so a tilt of the spins away from that direction has no exchange field.", "The finest k-mesh has 4,536 points. The directions' energies are summed on it by tetrahedra, which have no smearing but converge more slowly with the k-mesh. The density, the spin and orbital moments and the elements' shares have a Gaussian smearing of 0.1 eV. The PAW data and the cutoff, of 561 eV, are the defaults of the DFT code."]}, "run_times": {"this_property": ["r²SCAN single point (8 atoms, 567 k-points, spin-polarised): 26 s on 4 vCPUs (Intel Xeon).", "NumPy and SciPy, dipolar sum over the spin density: 5 s on 4 vCPUs (Intel Xeon).", "r²SCAN single point with force-theorem magnetic anisotropy, continued from the converged state (8 atoms, 567 k-points, 4,536-point k-mesh for the non-self-consistent bands, spin-polarised): 3.4 min on 4 vCPUs (Intel Xeon).", "Together these used 16 vCPU-minutes."]}}